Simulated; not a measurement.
{"formula": "Li4Co3O7", "space_group": "P-1", "property": "relaxed structure and formation energy", "method": {"name": "r²SCAN+U (U = 2.3 eV on Co)", "program": "dft", "known_error": "On oxides and halides with a U in our tests, it missed measured formation enthalpies by 0.03 eV per atom and volumes by 1% on average. Its competing phases and elements may have used any of our builds. Put on one zero, their energies agreed within 0.13 meV per atom in nine of ten, but about one magnetic run in fifty ended in another state."}, "notes": ["A learned potential took the relaxation's first steps, and DFT finished it. No distortion of lower symmetry was looked for, except any that an order of spins or orbitals brings, so the crystal may be unstable against one.", "The hull is built from a list of measured and predicted phases of these elements, in the same method. Most of those were relaxed by a learned potential and then loosely by DFT, which in a few left the potential's cell as it was.", "The energies of the metals with a U, and of O₂, F₂ and Cl₂, each have a shift that is fitted to measured formation enthalpies.", "A label such as Li1 counts that element's sites, in the structure's order.", "The formation energy is relative to bcc Li, Co's fitted energy and O₂'s fitted energy.", "Its gap is called direct or indirect in the zone of the magnetic cell, which is twice as large as the crystal's primitive cell and folds its bands.", "In our tests on oxides, the gap in r²SCAN with a U missed measured ones by 0.5 eV on average, and was about as often too wide as too narrow.", "r²SCAN+U can choose the wrong magnetic order, or give one to a crystal that really has none."], "caution": "Some of these results are doubtful; see the notes after them.", "values": {"formation_energy_eV_per_atom": -1.685, "energy_above_hull_meV_per_atom": 7, "band_gap_eV": 1.33, "gap_is_direct": true, "least_direct_gap_eV": 1.33, "density_g_per_cm3": 4.72, "volume_Å3_per_atom": 7.95, "magnetic_order": "antiferromagnetic", "kind_of_order_is_decided_in_this_method": true, "net_moment_μB_per_formula_unit": 0.0, "dimensions_of_bonding": 3, "is_polar": false, "nearest_neighbours_Å": {"Co–O": 1.83, "Li–O": 1.98}, "neighbours": {"Li1 and Li3": "6 O at 2.05 to 2.13 Å [LiO₆ octahedron, angles 83 to 96°]", "Li2": "6 O (2 at 2.01 and 4 at 2.02 Å) [LiO₆ octahedron, angles 83 to 97°]", "Li4 and Li5": "6 O at 1.98 to 2.16 Å [LiO₆ octahedron, angles 81 to 99°]", "Co1 and Co2": "6 O at 1.89 to 1.94 Å [CoO₆ octahedron, angles 84 to 96°]", "Co3": "6 O at 1.83 to 1.92 Å [CoO₆ octahedron, angles 84 to 95°]", "O1, O3, O6 and O7": "3 Co at 1.90 to 1.94 Å and 3 Li at 2.05 to 2.16 Å", "O2, O4 and O5": "2 Co at 1.83 to 1.90 Å and 4 Li at 1.98 to 2.13 Å"}, "shortest_distances_of_other_pairs_Å": {"Li–Li": 2.75, "Co–Co": 2.77, "Li–Co": 2.77}, "lowest_mixture_of_other_formulas": [{"formula": "LiCoO2", "space_group": "R-3m", "share_of_atoms": 0.571, "formation_energy_eV_per_atom": -1.699, "structure_is_from": "the Materials Project"}, {"formula": "Li2CoO3", "space_group": "C2/m", "share_of_atoms": 0.429, "formation_energy_eV_per_atom": -1.682, "structure_is_from": "the Materials Project"}], "energy_above_that_mixture_meV_per_atom": 7}, "structure": {"cell": {"a": 4.856, "b": 5.67, "c": 8.485, "alpha": 90.92, "beta": 95.73, "gamma": 106.51}, "sites": [["Li", "1a", 0, 0, 0], ["Li", "1c", 0, 0.5, 0], ["Li", "2i", 0.1422, 0.2915, 0.2848], ["Li", "2i", 0.2829, 0.5713, 0.5742], ["Li", "2i", 0.416, 0.8495, 0.8591], ["Co", "2i", 0.1426, 0.7853, 0.2848], ["Co", "2i", 0.2862, 0.0712, 0.5715], ["Co", "2i", 0.4345, 0.3594, 0.859], ["O", "2i", 0.0059, 0.7731, 0.4916], ["O", "2i", 0.1479, 0.51, 0.7863], ["O", "2i", 0.1519, 0.0604, 0.7794], ["O", "2i", 0.3013, 0.8119, 0.0885], ["O", "2i", 0.3162, 0.3426, 0.067], ["O", "2i", 0.4211, 0.0859, 0.3683], ["O", "2i", 0.4326, 0.6281, 0.3472]], "relaxed_in": "r²SCAN+U (U = 2.3 eV on Co)", "before_relaxation": {"source": "a calculated one from the Alexandria database", "space_group": "P-1", "cell": {"a": 4.918, "b": 5.744, "c": 8.584, "alpha": 91.05, "beta": 95.72, "gamma": 106.47}, "sites": [["Li", "1a", 0, 0, 0], ["Li", "1c", 0, 0.5, 0], ["Li", "2i", 0.142, 0.2906, 0.2849], ["Li", "2i", 0.2836, 0.5718, 0.5732], ["Li", "2i", 0.4162, 0.8501, 0.8583], ["Co", "2i", 0.1426, 0.785, 0.2845], ["Co", "2i", 0.2861, 0.0712, 0.5717], ["Co", "2i", 0.4344, 0.3595, 0.8592], ["O", "2i", 0.0063, 0.7745, 0.4911], ["O", "2i", 0.1483, 0.5093, 0.7854], ["O", "2i", 0.151, 0.061, 0.779], ["O", "2i", 0.3026, 0.8123, 0.0898], ["O", "2i", 0.3166, 0.3425, 0.0663], ["O", "2i", 0.4207, 0.0844, 0.3688], ["O", "2i", 0.4327, 0.6289, 0.3469]]}}, "notes_on_the_results": {"notes": ["Through its 6 O, each Li shares edges with 6 to 8 Li and 4 to 6 Co, and corners with 0 to 6 Li (Li–O–Li 170 to 172°) and 0 to 6 Co. Through its 6 O, Co1 shares edges with 7 Li and 5 Co, and corners with 6 Li. Through its 6 O, Co2 shares edges with 6 Li and 6 Co, and corners with 6 Li. Through its 6 O, Co3 shares edges with 8 Li and 4 Co, and corners with 6 Li.", "Another structure of this formula, one from the Materials Project in space group P-1 too but with its atoms arranged differently, lies 16 meV per atom above the crystal.", "Occupations of the d shells' natural orbitals, out of 1 for each spin, with U = 2.3 eV on Co: Co1, 0.99 × 3, 0.34, 0.33 in both spins; Co2, 1.00, 0.99 × 2, 0.33 × 2 in both spins; Co3, majority 1.00 × 3, 0.55, 0.50 and minority 1.00, 0.99, 0.50, 0.34, 0.23.", "The electrons with a U may settle in several states, and this is the lowest that a search found in this cell."]}, "run_times": {"relaxation_and_ground_state": ["The learned potential PET-OMat, first guess at the structure, which DFT may not use (28 atoms): 12 s on 4 vCPUs (Intel Xeon).", "r²SCAN+U single point, 41 runs: from 6 s (28 atoms, 32 k-points, spin-polarised, light settings) to 2.1 min (28 atoms, 80 k-points, spin-polarised, light settings) on 16 vCPUs, summing to 24 min.", "r²SCAN+U single point (28 atoms, 32 k-points, light settings): 19 s on 4 vCPUs (Intel Xeon).", "r²SCAN+U search for the lowest filling of the orbitals, 2 runs (28 atoms, 12 k-points, spin-polarised, light settings): 45 to 64 min each on 4 vCPUs (Intel Xeon).", "r²SCAN+U search for the lowest filling of the orbitals (56 atoms, 6 k-points, spin-polarised, light settings): 45 s on 16 vCPUs (Intel Xeon).", "r²SCAN+U single point, 3 runs (28 atoms, spin-polarised): from 46 s (48 k-points) to 3.6 min (80 k-points, light settings) on 16 vCPUs (Intel Xeon), summing to 6.0 min.", "r²SCAN+U relaxation, 3 runs (28 atoms): from 11 s (48 k-points, 7 steps) to 70 s (192 k-points, 3 steps) on 16 vCPUs (Intel Xeon), summing to 2.2 min.", "r²SCAN+U single point with band energies, 3 runs (56 atoms, 96 k-points, spin-polarised): from 85 s (bands at 15 k-points) to 4.3 min (bands at 113 k-points) on 16 vCPUs (Intel Xeon), summing to 8.7 min.", "Together these used 18 vCPU-hours."]}}